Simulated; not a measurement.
{"formula": "Cu2NiMn3O8", "space_group": "R-3m", "property": "relaxed structure and formation energy", "method": {"name": "r²SCAN+U (U = 2.4 eV on Ni and 1.7 eV on Mn)", "program": "dft", "known_error": "On oxides and halides with a U in our tests, it missed measured formation enthalpies by 0.03 eV per atom and volumes by 1% on average. Its competing phases and elements may have used any of our builds. Put on one zero, their energies agreed within 0.13 meV per atom in nine of ten, but about one magnetic run in fifty ended in another state."}, "notes": ["A learned potential took the relaxation's first steps, and DFT finished it. No distortion of lower symmetry was looked for, except any that an order of spins or orbitals brings, so the crystal may be unstable against one.", "The hull is built from a list of measured and predicted phases of these elements, in the same method. Most of those were relaxed by a learned potential and then loosely by DFT, which in a few left the potential's cell as it was.", "The energies of the metals with a U, and of O₂, F₂ and Cl₂, each have a shift that is fitted to measured formation enthalpies.", "A label such as O1 counts that element's sites, in the structure's order.", "The formation energy is relative to fcc Cu, Ni's fitted energy, Mn's fitted energy and O₂'s fitted energy.", "Our list of phases has no other structure of this formula, so none was compared.", "The relaxed crystal is itself among the listed phases, one from the Materials Project.", "r²SCAN binds monovalent Cu in oxides too weakly against divalent Cu and the metal, by about 0.1 eV for each Cu atom in our test against measurement. So it makes Cu₂O unstable against CuO and Cu, though the real one is stable.", "r²SCAN+U can choose the wrong magnetic order, or give one to a crystal that really has none."], "caution": "Some of these results are doubtful; see the notes after them.", "structure": {"cell": {"a": 5.85, "c": 14.414}, "sites": [["Cu", "6c", 0, 0, 0.3765], ["Ni", "3a", 0, 0, 0], ["Mn", "9d", 0.5, 0, 0.5], ["O", "6c", 0, 0, 0.24], ["O", "18h", 0.1517, 0.8483, 0.0938]], "relaxed_in": "r²SCAN+U (U = 2.4 eV on Ni and 1.7 eV on Mn)", "before_relaxation": {"source": "a calculated one from the Materials Project", "space_group": "R-3m", "cell": {"a": 5.946, "c": 14.571}, "sites": [["Cu", "6c", 0, 0, 0.3768], ["Ni", "3a", 0, 0, 0], ["Mn", "9d", 0.5, 0, 0.5], ["O", "6c", 0, 0, 0.2418], ["O", "18h", 0.1529, 0.8471, 0.0929]]}}, "values": {"formation_energy_eV_per_atom": -1.541, "energy_above_hull_meV_per_atom": 12, "band_gap_eV": 0.0, "states_at_fermi_level_per_eV_per_atom": 0.09, "unenhanced_sommerfeld_coefficient_mJ_per_K2_per_mol_of_atoms": 0.22, "density_g_per_cm3": 5.58, "volume_Å3_per_atom": 10.17, "magnetic_order": "ferrimagnetic", "kind_of_order_is_decided_in_this_method": true, "net_moment_μB_per_formula_unit": 7.0, "dimensions_of_bonding": 3, "is_polar": false, "nearest_neighbours_Å": {"Mn–O": 1.93, "Cu–O": 1.97, "Ni–O": 2.05}, "neighbours": {"Cu": "4 O (1 at 1.97 and 3 at 1.98 Å) [CuO₄ tetrahedron]", "Ni": "6 O at 2.05 Å [NiO₆ octahedron, angles 81 to 99°]", "Mn": "6 O (4 at 1.93 and 2 at 1.99 Å) [MnO₆ octahedron, angles 83 to 97°]", "O1": "1 Cu at 1.97 Å and 3 Mn at 1.99 Å", "O2": "2 Mn at 1.93 Å, 1 Cu at 1.98 Å and 1 Ni at 2.05 Å"}, "shortest_distances_of_other_pairs_Å": {"Mn–Mn": 2.92, "Ni–Mn": 2.94, "Cu–Mn": 3.42, "Cu–Ni": 3.43, "Cu–Cu": 3.56}, "lowest_mixture_of_other_formulas": [{"formula": "Mn2O3", "space_group": "Pbca", "share_of_atoms": 0.357, "formation_energy_eV_per_atom": -2.018, "structure_is_from": "the Materials Project"}, {"formula": "NiMnO3", "space_group": "R-3", "share_of_atoms": 0.357, "formation_energy_eV_per_atom": -1.655, "structure_is_from": "the Materials Project"}, {"formula": "CuO", "space_group": "C2/c", "share_of_atoms": 0.286, "formation_energy_eV_per_atom": -0.845, "structure_is_from": "the Materials Project"}], "energy_above_that_mixture_meV_per_atom": 12}, "measured": ["Measured on CuNi0.5Mn1.5O4 (alloy, spinel): saturation moment per atom 0.45 μB (4.2 K)."], "notes_on_the_results": {"notes": ["The states at the Fermi level are averaged over about 0.1 eV. Its bands overlap so little that this average may be what gives it most of them, so they and the Sommerfeld coefficient are only rough.", "Through its 4 O, Cu shares corners with 3 Ni and 9 Mn. Through its 6 O, Ni shares edges with 6 Mn, and corners with 6 Cu. Through its 6 O, Mn shares edges with 2 Ni and 4 Mn, and corners with 6 Cu.", "Occupations of the d shells' natural orbitals, out of 1 for each spin, with U = 1.7 eV on Mn and 2.4 eV on Ni: Ni, majority 1.00 × 3, 0.99 × 2 and minority 0.99 × 3, 0.17 × 2; Mn, majority 1.00, 0.99 × 2, 0.64, 0.57 and minority 0.27, 0.25, 0.12, 0.09, 0.08.", "The electrons with a U may settle in several states, and this is the lowest that a search found in this cell.", "It has no gap, as the valence and conduction bands overlap, by at least 0.07 eV.", "The crystal comes out as a metal with its U, which suits insulators: a U favours moments, and an order of charges or orbitals that would open a gap can be missed."]}, "run_times": {"relaxation_and_ground_state": ["r²SCAN+U single point, 4 runs (14 atoms, spin-polarised): from 22 s (4×4×4 k-mesh) to 36 s (5×5×5 k-mesh, light settings) on 4 vCPUs (AMD EPYC), summing to 2.0 min.", "r²SCAN+U search for the lowest filling of the orbitals, 2 runs (14 atoms, 16 k-points, spin-polarised, light settings): 9 to 20 s each on 4 vCPUs (AMD EPYC).", "r²SCAN+U single point, 23 runs (spin-polarised): from 9 s (14 atoms, 50 k-points, light settings) to 33 s (14 atoms, 5×5×5 k-mesh, light settings) on 4 vCPUs (AMD EPYC), summing to 6.9 min.", "r²SCAN+U single point, 2 runs (14 atoms, 9×9×9 k-mesh, spin-polarised): 17 to 24 s each on 16 vCPUs (AMD EPYC).", "r²SCAN+U relaxation, 2 runs (14 atoms, spin-polarised): 17 s (320 k-points, 5 steps) and 23 s (7×7×7 k-mesh, 7 steps) on 16 vCPUs (AMD EPYC).", "r²SCAN+U single point with band energies, 5 runs (14 atoms, 9×9×9 k-mesh, spin-polarised): from 16 s (bands at 12 k-points) to 73 s (bands at 527 k-points) on 16 vCPUs (AMD EPYC), summing to 2.5 min.", "Together these used 99 vCPU-minutes."]}}